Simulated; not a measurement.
{"formula": "FePt2Cu2", "space_group": "C2/m", "property": "relaxed structure and formation energy", "method": {"name": "r²SCAN", "program": "our DFT code", "known_error": "On magnetic metals in our tests, it missed measured formation enthalpies by 0.08 eV per atom and volumes by 2% on average. Its competing phases and elements may have used any of our builds. Put on one zero, their energies agreed within 0.13 meV per atom in nine of ten, but about one magnetic run in fifty ended in another state."}, "notes": ["A learned potential took the relaxation's first steps, and DFT finished it. No distortion of lower symmetry was looked for, except any that an order of spins or orbitals brings, so the crystal may be unstable against one.", "The values with spin–orbit coupling rest on a further run, with no atom moved and the spins started along c. All the others leave it out. In our tests on six compounds, our DFT code and VASP differed by 0.01 eV per atom on average in the coupling's effect on the formation energy.", "The hull is built from a list of measured and predicted phases of these elements, in the same method. Most of those were relaxed by a learned potential and then loosely by DFT, which in a few left the potential's cell as it was.", "In our tests the cohesive energies of 22 transition metals missed by 0.4 eV per atom on average, and a compound carries its elements' errors in proportion.", "The states at the Fermi level are averaged over about 0.1 eV.", "The formation energy is relative to ferromagnetic bcc Fe, fcc Pt and fcc Cu.", "Our list of phases has no other structure of this formula, so none was compared.", "r²SCAN puts the magnetic metals Cr, Fe and Co too low in energy beside many of their compounds, so one that has been made can seem unstable, most of all where that element is among its competing phases. In our tests, the formation energies of CoSb, Co₂P, Zr₂Co, HfCo₂, FeGe, FeSi and Cr₃Si lay about 0.1 to 0.2 eV per atom above measured ones, but those of Pt's alloys with Cr or Fe (CrPt₃, FePt, FePt₃ and Fe₃Pt) lay about as far below.", "r²SCAN can give a metal moments that are too large, or that the real one lacks, and can choose the wrong order."], "structure": {"cell": {"a": 8.207, "b": 3.799, "c": 5.77, "beta": 132.18}, "sites": [["Fe", "2a", 0, 0, 0], ["Pt", "4i", 0.407, 0, 0.197], ["Cu", "4i", 0.1942, 0, 0.589]], "relaxed_in": "r²SCAN", "before_relaxation": {"source": "a calculated one from the Alexandria database", "space_group": "C2/m", "cell": {"a": 8.319, "b": 3.818, "c": 5.844, "beta": 132.57}, "sites": [["Fe", "2a", 0, 0, 0], ["Pt", "4i", 0.4061, 0, 0.1966], ["Cu", "4i", 0.1964, 0, 0.5911]]}}, "values": {"formation_energy_eV_per_atom": -0.194, "energy_above_hull_meV_per_atom": 70, "cohesive_energy_eV_per_atom": 4.96, "band_gap_eV": 0.0, "states_at_fermi_level_per_eV_per_atom": 0.4, "unenhanced_sommerfeld_coefficient_mJ_per_K2_per_mol_of_atoms": 0.95, "density_g_per_cm3": 14.28, "volume_Å3_per_atom": 13.33, "magnetic_order": "ferromagnetic", "kind_of_order_is_decided_in_this_method": true, "net_moment_μB_per_formula_unit": 3.78, "formation_energy_with_spin_orbit_eV_per_atom": -0.181, "band_gap_with_spin_orbit_eV": 0.0, "states_at_fermi_level_with_spin_orbit_per_eV_per_atom": 0.43, "dimensions_of_bonding": 3, "is_polar": false, "nearest_neighbours_Å": {"Fe–Pt": 2.58, "Cu–Cu": 2.6}, "neighbours": {"Fe": "6 Pt (4 at 2.58 and 2 at 2.71 Å) and 6 Cu (2 at 2.61 and 4 at 2.75 Å) [cuboctahedron]", "Pt": "3 Fe (2 at 2.58 and 1 at 2.71 Å), 6 Cu (1 at 2.61, 3 at 2.67 and 2 at 2.68 Å) and 3 Pt (1 at 2.72 and 2 at 2.75 Å) [cuboctahedron]", "Cu": "3 Cu (2 at 2.60 and 1 at 2.61 Å), 6 Pt (1 at 2.61, 3 at 2.67 and 2 at 2.68 Å) and 3 Fe (1 at 2.61 and 2 at 2.75 Å) [cuboctahedron]"}, "shortest_distances_of_other_pairs_Å": {"Fe–Fe": 3.8}, "lowest_mixture_of_other_formulas": [{"formula": "FePt2Cu", "space_group": "I4/mmm", "share_of_atoms": 0.725, "formation_energy_eV_per_atom": -0.327, "structure_is_from": "OQMD"}, {"formula": "PtCu7", "space_group": "Fm-3m", "share_of_atoms": 0.25, "formation_energy_eV_per_atom": -0.088, "structure_is_from": "Alexandria"}, {"formula": "Fe3Pt", "space_group": "Pm-3n", "share_of_atoms": 0.025, "formation_energy_eV_per_atom": -0.207, "structure_is_from": "Alexandria"}], "energy_above_that_mixture_meV_per_atom": 70}, "notes_on_the_results": {"notes": ["The Fe₃Pt in the mixture lies 52 meV per atom below a measured form, which is in space group Pm-3m (COD 1523353)."]}, "run_times": {"relaxation_and_ground_state": ["The learned potential PET-OMat, first guess at the structure, which DFT may not use (5 atoms): 11 s on 4 vCPUs (AMD EPYC).", "Our DFT code, r²SCAN single point, 7 runs (5 atoms): from 9 s (144 k-points, spin-polarised) to 24 s (768 k-points, spin-polarised, light settings) on 4 vCPUs (AMD EPYC), summing to 2.2 min.", "Our DFT code, r²SCAN single point, 9 runs (spin-polarised): from 16 s (10 atoms, 336 k-points, light settings) to 33 s (20 atoms, 192 k-points, light settings) on 16 vCPUs, summing to 3.2 min.", "Our DFT code, r²SCAN relaxation, 3 runs (spin-polarised): from 15 s (5 atoms, 600 k-points, 5 steps) to 26 s (5 atoms, 1,296 k-points, 4 steps) on 16 vCPUs (AMD EPYC), summing to 65 s.", "Our DFT code, r²SCAN single point with band energies, 2 runs (5 atoms, 1,296 k-points, bands at 407 k-points, spin-polarised): 19 to 21 s each on 16 vCPUs (AMD EPYC).", "Our DFT code, r²SCAN single point with density of states (5 atoms, 300 k-points, 2,400-point k-mesh for the density of states, spin-polarised): 16 s on 16 vCPUs (AMD EPYC).", "Our DFT code, r²SCAN+SOC single point with density of states (5 atoms, 300 k-points, 2,400-point k-mesh for the density of states): 35 s on 16 vCPUs (AMD EPYC).", "Together these used 1.7 vCPU-hours."]}}